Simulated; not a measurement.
{"formula": "Sr3La2Pt4Zn2", "space_group": "P-3m1", "property": "orbital make-up of the electronic states", "method": {"name": "r²SCAN+rVV10, with Löwdin's projections of the states", "program": "our DFT code", "known_error": "In our tests on 61 crystals, our DFT code and VASP agreed within 0.05 eV on a centre and 1 point on a share nine times in ten, but another choice of orbitals often changes a share by 10 to 60% of itself, and typically moves a centre by 0.1 eV, or by 0.3 for an early metal's d and 0.7 for a metal's p."}, "notes": ["Our DFT code projects the states on free atoms' orbitals, made orthogonal by Löwdin's method, and our own script averages over energy, so counts and shares are approximate.", "A shell's centre is the mean energy of the middle 80% of its filled states, over all its element's atoms, and its marks are the means around their 10% and 90% points. Its count includes its share of the bonds, so a formally empty shell has one too.", "In our tests against measurement (in arXiv:1505.05245 and arXiv:2007.11150), r²SCAN put the d states of Zn and Cd 1.6 to 3.2 eV too high.", "Energies are from the Fermi level, and states are counted down to −12 eV, or −17 for La 5d and Zn 3d. A shell may have gaps between its marks, so its centre is a mean and needn't be a level. Weight in a distant band can pull a mark far out, and the centre too.", "Densities of states are of both spins, and are converged to about 5%, except beside narrow peaks and in dips. Those at the Fermi level are averaged over about 0.1 eV, so beside a steep edge they take in its tail.", "The rest of the states lies in shells that aren't named, such as most elements' outer s, or in no orbital, as between the atoms. Most metals' empty p shells aren't projected on, so their neighbours' counts and shares take in part of that weight.", "The empty d shell of Sr is projected on for the shares, and not for the counts.", "The d shells of Sr and La are wide enough to take in part of the neighbours' states, so their weight in the filled states and at the Fermi level can be too high.", "The f shell of La is empty in the free atom, so its count is mixed in from other states, and its weight in the filled states and at the Fermi level depends much on the projection.", "These states are calculated without spin–orbit coupling, which would split Pt 5d."], "values": {"filled_shells": {"La 5d": {"electrons_per_atom": 2.1, "centre_eV": -2.2, "lower_mark_eV": -3.9, "upper_mark_eV": -0.2}, "La 4f": {"electrons_per_atom": 0.2, "centre_eV": -2.86, "lower_mark_eV": -3.8, "upper_mark_eV": -0.3}, "Pt 5d": {"electrons_per_atom": 9.3, "centre_eV": -3.23, "lower_mark_eV": -4.0, "upper_mark_eV": -2.6}, "Zn 3d": {"electrons_per_atom": 10.0, "centre_eV": -7.44, "lower_mark_eV": -7.6, "upper_mark_eV": -7.2}}, "states_at_the_fermi_level_per_eV_per_atom": 0.46, "mean_states_per_eV_per_atom_in_ranges_from_the_fermi_level": {"−1.5 to 0 eV": 0.39, "−0.3 to 0 eV": 0.58, "0 to 0.3 eV": 0.51, "0 to 1.5 eV": 0.81}, "shares_at_the_fermi_level_percent": {"La 5d": 39, "Sr 4d": 15, "Pt 5d": 9, "La 4f": 3, "the rest": 33}, "states_at_the_fermi_level_per_eV_per_atom_of_its_element": {"Sr 4d": 0.26, "La 5d": 0.99, "La 4f": 0.066, "Pt 5d": 0.12, "Zn 3d": 0.006}}, "structure": {"cell": {"a": 4.335, "c": 18.219}, "sites": [["Sr", "1a", 0, 0, 0], ["Sr", "2c", 0, 0, 0.2318], ["La", "2d", "1/3", "2/3", 0.413], ["Pt", "2d", "1/3", "2/3", 0.1157], ["Pt", "2d", "1/3", "2/3", 0.662], ["Zn", "2d", "1/3", "2/3", 0.8831]], "relaxed_in": "r²SCAN+rVV10", "starting_structure": "a calculated one from the Alexandria database"}, "ground_state": {"method": "r²SCAN+rVV10", "program": "our DFT code", "energy_above_hull_meV_per_atom": 103, "magnetic_order": "none"}, "notes_on_the_results": {"notes": ["Within 1.5 eV of the Fermi level the density of states, per eV and atom and averaged over about 0.1 eV, is highest (1.50) at the upper end of that range. Within 1.5 eV of the Fermi level it is lowest (0.20) at −1.30 eV."]}, "run_times": {"this_property": ["Our DFT code, r²SCAN+rVV10 single point with density of states, 2 runs (11 atoms, 300 k-points, 1,296-point k-mesh for the density of states): 46 to 67 s each on 16 vCPUs (Intel Xeon).", "Of these, the runs added for the analysis of the shells (methods run: r²SCAN+rVV10) used 18 vCPU-minutes.", "Of these, the runs added for the analysis of the Fermi level (methods run: r²SCAN+rVV10) used 12 vCPU-minutes.", "A calculation may also rest on runs that weren't added for it."]}}